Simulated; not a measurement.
{"formula": "CrGeOS", "space_group": "Imm2", "property": "Bader charges", "method": {"name": "r²SCAN+rVV10, with Bader's analysis of the density", "program": "our DFT code", "known_error": "In our tests on over 100 crystals, our DFT code's and VASP's mean charges of an element differed by 0.01 e in the median, and by about 0.3 e at most, in perchlorates, where our DFT code's match a calculation with all the electrons."}, "notes": ["A Bader charge is not an oxidation state: in a salt it's usually smaller, and in an alloy it also counts how the atoms share the space.", "Our own script averages the atoms' charges, and gives any maximum of the density on a bond between two like atoms of a non-metal or metalloid to those atoms.", "Electrons between the atoms, as in an electride, count as an atom's unless the density has a maximum there.", "The remaining notes are on the crystal's structure and ground state.", "Without a U, r²SCAN+rVV10 can turn an insulating sulfide or selenide with moments into a metal, as r²SCAN did GaV₄S₈ in our tests, though most such metals had no gap in HSE06 either.", "r²SCAN+rVV10 can give a metal moments that are too large, or that the real one lacks, and can choose the wrong order."], "caution": "The crystal's structure or ground state is in some doubt; see the notes after the results.", "structure": {"cell": {"a": 3.123, "b": 3.148, "c": 13.726}, "sites": [["Cr", "2a", 0, 0, 0], ["Ge", "2b", 0, 0.5, 0.2734], ["O", "2a", 0, 0, 0.858], ["S", "2a", 0, 0, 0.5555]], "relaxed_in": "r²SCAN+rVV10", "starting_structure": "a calculated one from the Alexandria database"}, "values": {"mean_charges_e": {"Cr": 1.35, "Ge": 0.96, "O": -1.26, "S": -1.05}, "mean_basin_volumes_Å3": {"Cr": 10.4, "Ge": 20.5, "O": 13.9, "S": 22.6}}, "ground_state": {"method": "r²SCAN+rVV10", "program": "our DFT code", "energy_above_hull_meV_per_atom": 459, "magnetic_order": "antiferromagnetic"}, "notes_on_the_results": {"notes": ["The remaining notes are on the crystal's structure and ground state.", "Another structure of this formula, one from Alexandria in space group Cm, lies 73 meV per atom below the crystal."]}, "run_times": {"this_property": ["Our DFT code, r²SCAN+rVV10 single point with Bader charges (8 atoms, 672 k-points, spin-polarised): 44 s on 16 vCPUs (Intel Xeon)."]}}